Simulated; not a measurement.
{"formula": "V3Cr2Ni", "space_group": "P4/mmm", "property": "electric field gradients and quadrupole couplings", "method": {"name": "r²SCAN", "program": "our DFT code", "known_error": "In our tests on 74 crystals, none a known magnet or with a U, 83 quadrupole couplings lay typically 10% from the measured ones, but small ones can be far off, and in four salts with nearly degenerate d orbitals Fe's Mössbauer splittings were mostly 1.6 to 3 times too large."}, "notes": ["The gradients are for atoms at rest. Vzz is the tensor's principal value of largest size. A coupling is the size of eQVzz/h, for the isotope's tabulated quadrupole moment Q (Stone, IAEA, INDC(NDS)-0833, 2021). A site's number counts its element's sites in the structure's order.", "The gradient at Ni is less sure than the known error says. In our repeats of gradients over 0.3 × 10²¹ V/m² that passed our other checks, our DFT code's and VASP's sizes differed by over a quarter at 17 of 48 sites of Ni and 12 of 44 of Ir, against 4% of all others.", "The gradients are those of the magnetic state, whose order, uneven filling of the orbitals or slight distortion can give a site a gradient or an asymmetry that the structure's symmetry forbids. Where it makes a site's atoms differ, the largest is given. An NQR line leaves out the hyperfine field of that order, which would split it.", "The remaining notes are on the crystal's structure and ground state.", "r²SCAN puts the magnetic metals Cr, Fe and Co too low in energy beside many of their compounds, so one that has been made can seem unstable, most of all where that element is among its competing phases.", "r²SCAN can give a metal moments that are too large, or that the real one lacks, and can choose the wrong order."], "caution": "Some of these results are doubtful; see the notes after them.", "structure": {"cell": {"a": 2.952, "c": 8.629}, "sites": [["V", "1a", 0, 0, 0], ["V", "2g", 0, 0, 0.3339], ["Cr", "2h", 0.5, 0.5, 0.1707], ["Ni", "1d", 0.5, 0.5, 0.5]], "relaxed_in": "r²SCAN", "starting_structure": "a calculated one from the Alexandria database"}, "values": {"sites": {"V1": {"Vzz_1e21_V_per_m2": 0.11, "asymmetry": 0.0, "Vzz_axis": "along c", "isotope": "51V", "quadrupole_coupling_size_MHz": 0.138, "highest_NQR_line_MHz": 0.03}, "V2": {"Vzz_1e21_V_per_m2": 1.14, "asymmetry": 0.0, "Vzz_axis": "along c", "isotope": "51V", "quadrupole_coupling_size_MHz": 1.43, "highest_NQR_line_MHz": 0.307}, "Cr": {"Vzz_1e21_V_per_m2": 0.66, "asymmetry": 0.0, "isotope": "53Cr", "quadrupole_coupling_size_MHz": 2.4, "highest_NQR_line_MHz": 1.2}, "Ni": {"Vzz_1e21_V_per_m2": -1.54, "asymmetry": 0.0, "isotope": "61Ni", "quadrupole_coupling_size_MHz": 6.02, "highest_NQR_line_MHz": 3.01}}}, "ground_state": {"method": "r²SCAN", "program": "our DFT code", "energy_above_hull_meV_per_atom": 77, "magnetic_order": "ferrimagnetic"}, "notes_on_the_results": {"notes": ["By Löwdin's projections, V1's d orbitals hold 3.92 electrons, and dxy + dx²−y² − (dxz + dyz)/2 − dz² is +0.02, with z along the axis of Vzz; V2's d orbitals hold 3.94 electrons, and dxy + dx²−y² − (dxz + dyz)/2 − dz² is 0.00, with z along the axis of Vzz. These counts move charge from anions to cations, so they compare only between sites with like neighbours, and to about 0.03 electron. A positive imbalance makes Vzz more positive, but uneven p orbitals, which aren't counted, often outweigh it.", "At Cr and Ni, a coarser mesh of k-points may change the gradient by up to a quarter, or by 0.04 × 10²¹ V/m² where it is small."]}, "run_times": {"this_property": ["Our DFT code, r²SCAN single point with electric field gradients, 2 runs (6 atoms, spin-polarised): 29 s (2,420 k-points) and 70 s (5,292 k-points) on 16 vCPUs (AMD EPYC).", "Our DFT code, r²SCAN single point (6 atoms, 1,152 k-points, spin-polarised): 62 s on 4 vCPUs (AMD EPYC).", "Together these used 31 vCPU-minutes."]}}